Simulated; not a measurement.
{"formula": "BaPtAs2", "space_group": "Cm", "property": "Bader charges", "method": {"name": "r²SCAN+rVV10, with Bader's analysis of the density", "program": "our DFT code", "known_error": "In our tests on over 100 crystals, our DFT code's and VASP's mean charges of an element differed by 0.01 e in the median, and by about 0.3 e at most, in perchlorates, where our DFT code's match a calculation with all the electrons."}, "notes": ["A Bader charge is not an oxidation state: in a salt it's usually smaller, and in an alloy it also counts how the atoms share the space.", "Our own script averages the atoms' charges, and gives any maximum of the density on a bond between two like atoms of a non-metal or metalloid to those atoms.", "Electrons between the atoms, as in an electride, count as an atom's unless the density has a maximum there.", "The values leave out spin–orbit coupling."], "structure": {"cell": {"a": 11.345, "b": 3.989, "c": 4.9, "beta": 110.98}, "sites": [["Ba", "2a", 0, 0, 0], ["Pt", "2a", 0.2381, 0, 0.5852], ["As", "2a", 0.6753, 0, 0.8018], ["As", "2a", 0.7944, 0, 0.3388]], "relaxed_in": "r²SCAN+rVV10", "starting_structure": "a calculated one from the Alexandria database"}, "values": {"mean_charges_e": {"Ba": 1.33, "Pt": -0.62, "As": -0.36}, "mean_basin_volumes_Å3": {"Ba": 27.4, "Pt": 25.6, "As": 25.3}}, "ground_state": {"method": "r²SCAN+rVV10", "program": "our DFT code", "energy_above_hull_meV_per_atom": 91, "magnetic_order": "none"}, "notes_on_the_results": {"notes": ["The remaining notes are on the crystal's structure and ground state.", "Another structure of this formula, one from the Materials Project in space group Cmcm, lies 78 meV per atom below the crystal."]}, "run_times": {"this_property": ["Our DFT code, r²SCAN+rVV10 single point with Bader charges (4 atoms, 2,352 k-points): 42 s on 16 vCPUs (Intel Xeon)."]}}